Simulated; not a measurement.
{"formula": "GaPoBr", "space_group": "P2_1/c", "property": "point defect", "of": {"defect": "interstitial Po"}, "method": {"name": "HSE06 supercell at one k-point, with the atoms held where r²SCAN+rVV10 left them after a search in PBEsol, and corrected for its size", "program": "VASP 6.6.1, with our DFT code for the band gap and the permittivities, and pydefect 0.10.1 for the correction", "known_error": "This sort of defect wasn't checked systematically, but donors' levels deeper than 0.1 eV were 0.3 eV from measured ones on average, and anion vacancies' 0.5 eV."}, "notes": ["Charges from +2 to −2 were calculated, in a supercell of 48 atoms whose images lie 11.0 Å apart. There, at one mean-value k-point, away from Γ, VASP relaxed 22 defect structures with PBEsol, and then, with r²SCAN+rVV10, the best at each charge that the defect held. A relaxation stops, often at its first step in the second functional, once it is predicted to gain under 4 meV more in the first or 8 meV in the second, and that gain is counted. One that runs out of steps may have up to 50 meV left. The size correction (after Kumagai and Oba) uses a static permittivity of 6.0 to 12.3 by axis.", "Only its likeliest places were calculated, so a lower one may have been missed. Only the nearest neighbours are listed, so longer bonds may be left out.", "The remaining notes are on the crystal's structure and ground state.", "Nearly all the compounds of Po from which the hull is built are copies of like elements' compounds, so a missing competing phase is likelier than usual.", "Without spin–orbit coupling, the gap in r²SCAN+rVV10 of a compound of Pb, Bi or Po can be far wider than the real one, as it is in PbTe and Bi₂Te₃.", "With spin–orbit coupling a gap in r²SCAN+rVV10 is usually too narrow, so it needn't be nearer the real one than the gap without."], "caution": "The crystal's structure or ground state is in some doubt; see the notes after the results.", "structure": {"cell": {"a": 7.424, "b": 7.317, "c": 8.154, "beta": 117.71}, "sites": [["Ga", "4e", 0.0341, 0.1999, 0.3983], ["Po", "4e", 0.2063, 0.6379, 0.9322], ["Br", "4e", 0.3195, 0.1153, 0.0833]], "relaxed_in": "r²SCAN+rVV10", "starting_structure": "a guess, made by putting other elements into another crystal's structure, with its cell estimated from like compounds, by learned potentials and a fit to DFT's volumes"}, "values": {"host_band_gap_eV": 2.19, "stable_charges": [2, 0, -2], "further_charges_may_be_stable": true, "transition_levels": [{"charges": "+2/0", "above_valence_band_eV": 0.85, "below_conduction_band_eV": 1.35}, {"charges": "0/-2", "above_valence_band_eV": 1.91, "below_conduction_band_eV": 0.28}]}, "ground_state": {"method": "r²SCAN+rVV10", "program": "our DFT code", "energy_above_hull_meV_per_atom": 20, "magnetic_order": "none"}, "notes_on_the_results": {"notes": ["VASP then ran HSE06 on five of the defect's structures and on the perfect cell, with the atoms held. Those are the states that were stable in r²SCAN or might become so, and the hybrid hasn't tested any other charge. The valence-band top is the perfect cell's highest level, moved by r²SCAN's step from its k-point to the true top, and the gap of 2.2 eV is HSE06's by our DFT code. These values leave out spin–orbit coupling, which narrows the ground state's gap by 0.56 eV.", "As the Fermi level rises through the gap, the defect's charge goes from +2 to 0, then −2. (+2/0) lies 0.85 eV above the valence-band top and 1.35 eV below the conduction-band bottom. It takes more than one electron at once (negative U), and there the charge +1 lies 0.11 eV higher. (0/−2) lies 1.91 eV above the valence-band top and 0.28 eV below the conduction-band bottom. It takes more than one electron at once, but there the charge −1 lies 0.03 eV higher, so near that a negative U isn't shown.", "Counting from the valence-band top, the study from r²SCAN+rVV10's energies, in the same gap, has (+2/0) at 0.81 eV; (0/−1) at 1.80 eV; (−1/−2) at 1.81 eV.", "At a charge of −2, it has 2 Ga at 2.69 to 2.75 Å, and 2 Br atoms have moved 1.2 to 1.4 Å away from it. At a charge of 0, it has 1 Ga at 2.59 Å and 1 Br at 2.66 Å, and one Br atom has moved 1.4 Å away from it. At a charge of +2, it has 1 Ga at 2.65 Å, 2 Po at 2.93 to 2.96 Å and 1 Br at 3.17 Å, and one Ga atom has moved 1.6 Å away from it.", "At a charge of +2 and −2 at least one starting structure didn't settle, or rearranged the whole cell, and is left out. That near the conduction-band bottom, and at so high a charge, (0/−2) may not lie in the gap at all, given the error of the correction for the cell's size. Not every starting structure settled in the search for a distortion that traps a hole at a charge of −2, so a lower state at a charge of −1 may have been missed.", "The remaining notes are on the crystal's structure and ground state.", "The crystal lies 20 meV per atom above another structure of this formula, one built by analogy with a form of GaTeCl, in space group Pnnm."]}, "run_times": {"this_property": ["Our DFT code, r²SCAN single point (12 atoms, 30 k-points): 18 s on 4 vCPUs (Intel Xeon).", "Our DFT code, r²SCAN single point (12 atoms, 5×5×5 k-mesh): 14 s on 16 vCPUs (Intel Xeon).", "Our DFT code, r²SCAN single point with band energies (12 atoms, 30 k-points, bands at 85 k-points): 25 s on 16 vCPUs (Intel Xeon).", "Our DFT code, r²SCAN single point with band energies, 3 runs (12 atoms): from 23 s (30 k-points, bands at 10 k-points) to 44 s (48 k-points, bands at 4 k-points) on 4 vCPUs (Intel Xeon), summing to 1.7 min.", "Our DFT code, HSE06 single point with band energies (12 atoms, 30 k-points, bands at 2 k-points): 3.3 min on 16 vCPUs (Intel Xeon).", "Our DFT code, r²SCAN DFPT Γ-point phonons, permittivity and Born charges with their ground state (12 atoms, 36 k-points, 360-point k-mesh for the field's response in a reduced basis): 26 min on 16 vCPUs (Intel Xeon).", "pydefect, finite-size charge corrections, 29 runs: 2 to 4 s each on 4 vCPUs, summing to 72 s.", "Its runs, timed or not, include those on the perfect crystal, and the semilocal search for the defect's structures."]}}